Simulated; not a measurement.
{"formula": "HgSO4", "space_group": "Pmn2_1", "property": "relaxed structure and ground state", "method": {"name": "LDA", "program": "dft", "in_general": "The crystal is relaxed with density functional theory in a plane-wave PAW code, using LDA, the local density approximation, with spin. DFT starts from a learned potential's guess (PET-MAD or PET-OMat) where that lies near the starting structure, and from the starting structure too where the guess goes far. A few collinear magnetic orders are tried wherever a moment survives, and the relaxation keeps the starting symmetry unless such an order lowers it. All this is at 0 K, for perfectly ordered crystals, without zero-point energy, spin–orbit coupling, a Hubbard U or long-range dispersion forces.", "caveats": ["Its PAW files were made for PBE, and in tests two programs' LDA formation energies typically differed by 0.01 eV per atom, and by 0.02 in oxides."]}, "values": {"volume_Å3_per_atom": 12.17, "density_g_per_cm3": 6.74, "formation_energy_eV_per_atom": -1.324, "band_gap_eV": 1.61, "least_direct_gap_eV": 2.13, "magnetic_order": "none"}, "structure": {"cell": {"a": 6.525, "b": 4.704, "c": 4.76}, "sites": [["Hg", "2a", 0, 0.1742, 0], ["S", "2a", 0, 0.6739, 0.4898], ["O", "2a", 0, 0.3643, 0.4364], ["O", "2a", 0, 0.7118, 0.7974], ["O", "4b", 0.1795, 0.8134, 0.354]], "relaxed_in": "LDA", "starting_structure": "a measured one from the Crystallography Open Database", "before_relaxation": {"space_group": "Pmn2_1", "cell": {"a": 6.572, "b": 4.778, "c": 4.812}, "sites": [["Hg", "2a", 0, 0.1724, 0], ["S", "2a", 0, 0.6745, 0.4944], ["O", "2a", 0, 0.3709, 0.432], ["O", "2a", 0, 0.7124, 0.7893], ["O", "4b", 0.1791, 0.8104, 0.3561]]}}, "measured": ["Measured at an unlisted temperature: a = 6.572 Å, b = 4.778 Å and c = 4.812 Å (Zeitschrift für Kristallographie 153, 121, 1980; COD 8103528). The relaxed volume is 3.3% smaller. In the measured cell, the relaxed fractional coordinates put every atom within 0.04 Å of its measured place."], "notes_on_the_results": {"notes": ["Relaxed HgSO₄: space group Pmn2_1, 12 atoms in the primitive cell, 12.17 Å³ per atom, 6.74 g/cm³", "Neighbours: Hg has 8 O at 2.20 to 2.83 Å. S has 4 O (1 at 1.47, 1 at 1.48 and 2 at 1.49 Å). O1 has 1 S at 1.48 Å and 2 Hg at 2.26 and 2.83 Å. O2 has 1 S at 1.47 Å and 2 Hg at 2.38 and 2.71 Å. O3 has 1 S at 1.49 Å and 2 Hg at 2.20 and 2.66 Å.", "Formation energy: −1.324 eV per atom, from solid Hg (space group R-3m), orthorhombic S₈ (space group Fddd) and O₂ molecules.", "Magnetism: no moments survive from a start with parallel spins.", "Band gap (LDA): 1.61 eV, indirect, from a point near k = (0.5, 0.2, 0.38) to Γ. The least direct gap is 2.13 eV, at Γ. Here k is in the reciprocal axes of the conventional cell."]}, "run_times": {"this_calculation": ["LDA single point, 2 runs (12 atoms): 12 s (72 k-points, spin-polarised) and 12 s (240 k-points) on 4 vCPUs.", "LDA relaxation (12 atoms, 72 k-points, 8 steps): 14 s on 4 vCPUs (AMD EPYC).", "LDA single point with band energies, 3 runs (12 atoms, 72 k-points): from 6 s (bands at 10 k-points) to 16 s (bands at 103 k-points) on 4 vCPUs (AMD EPYC), summing to 30 s.", "Together these used 4.5 vCPU-minutes."]}}